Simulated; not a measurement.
{"formula": "Cs3Au3Ga", "space_group": "C2/m", "property": "relaxed structure and formation energy", "method": {"name": "r²SCAN", "program": "our DFT code", "known_error": "On alloys and other crystals with few anions or none in our tests, it missed measured formation enthalpies by 0.05 eV per atom and volumes by 1.5% on average. Its competing phases and elements may have used any of our builds. Put on one zero, their energies agreed within 0.13 meV per atom in nine of ten, but about one magnetic run in fifty ended in another state."}, "notes": ["A learned potential took the relaxation's first steps, and DFT finished it. No distortion of lower symmetry was looked for, except any that an order of spins or orbitals brings, so the crystal may be unstable against one.", "The values with spin–orbit coupling rest on a further run, with no atom moved. All the others leave it out. In our tests on six compounds, our DFT code and VASP differed by 0.01 eV per atom on average in the coupling's effect on the formation energy.", "The hull is built from a list of measured and predicted phases of these elements, in the same method. Most of those were relaxed by a learned potential and then loosely by DFT, which in a few left the potential's cell as it was.", "In our tests the cohesive energies of 22 transition metals missed by 0.4 eV per atom on average, and a compound carries its elements' errors in proportion.", "The states at the Fermi level are averaged over about 0.1 eV.", "A label such as Cs1 counts that element's sites, in the structure's order.", "The formation energy is relative to bcc Cs, fcc Au and α-Ga."], "caution": "Some of these results are doubtful; see the notes after them.", "values": {"formation_energy_eV_per_atom": -0.319, "energy_above_hull_meV_per_atom": 40, "cohesive_energy_eV_per_atom": 2.48, "band_gap_eV": 0.0, "states_at_fermi_level_per_eV_per_atom": 0.38, "unenhanced_sommerfeld_coefficient_mJ_per_K2_per_mol_of_atoms": 0.9, "density_g_per_cm3": 6.85, "volume_Å3_per_atom": 36.68, "magnetic_order": "none", "formation_energy_with_spin_orbit_eV_per_atom": -0.3, "band_gap_with_spin_orbit_eV": 0.0, "states_at_fermi_level_with_spin_orbit_per_eV_per_atom": 0.38, "dimensions_of_bonding": 3, "is_polar": false, "nearest_neighbours_Å": {"Au–Ga": 2.58, "Au–Au": 2.91, "Cs–Au": 3.44}, "neighbours": {"Cs1": "6 Au (5 at 3.52 to 3.64 and 1 at 4.26 Å), 2 Ga at 3.94 Å and 4 Cs (2 at 4.26 and 2 at 4.35 Å)", "Cs2": "7 Au at 3.56 to 4.15 Å and 4 Cs (2 at 4.35, 1 at 4.46 and 1 at 4.48 Å)", "Cs3": "7 Au at 3.44 to 4.33 Å, 4 Ga (1 at 3.79 and 3 at 3.85 Å) and 3 Cs (1 at 3.97 and 2 at 4.26 Å)", "Au1": "3 Ga (2 at 2.58 and 1 at 2.64 Å), 4 Au (2 at 3.34 and 2 at 4.22 Å) and 6 Cs at 3.44 to 4.33 Å", "Au2": "1 Ga at 2.63 Å, 1 Au at 2.91 Å (Ga–Au–Au 130°) and 7 Cs at 3.52 to 4.26 Å [2 more Au at 4.22 Å]", "Au3": "2 Au at 2.91 Å (125° apart) and 7 Cs (6 at 3.56 to 3.68 and 1 at 4.15 Å)", "Ga": "4 Au (2 at 2.58, 1 at 2.63 and 1 at 2.64 Å) and 6 Cs (1 at 3.79, 3 at 3.85 and 2 at 3.94 Å)"}, "lowest_mixture_of_other_formulas": [{"formula": "CsAu", "space_group": "Cmcm", "share_of_atoms": 0.571, "formation_energy_eV_per_atom": -0.366, "structure_is_from": "Alexandria"}, {"formula": "CsAuGa", "space_group": "Cmce", "share_of_atoms": 0.429, "formation_energy_eV_per_atom": -0.348, "structure_is_from": "OQMD"}], "energy_above_that_mixture_meV_per_atom": 40}, "structure": {"cell": {"a": 13.465, "b": 4.899, "c": 17.162, "beta": 114.86}, "sites": [["Cs", "4i", 0.0339, 0, 0.275], ["Cs", "4i", 0.1795, 0, 0.5828], ["Cs", "4i", 0.3728, 0, 0.8861], ["Au", "4i", 0.162, 0, 0.9498], ["Au", "4i", 0.3349, 0, 0.2495], ["Au", "4i", 0.4862, 0, 0.5797], ["Ga", "4i", 0.3377, 0, 0.0973]], "relaxed_in": "r²SCAN", "before_relaxation": {"source": "a calculated one from the Alexandria database", "space_group": "C2/m", "cell": {"a": 13.635, "b": 4.849, "c": 18.05, "beta": 111.56}, "sites": [["Cs", "4i", 0.0022, 0, 0.2712], ["Cs", "4i", 0.1811, 0, 0.5862], ["Cs", "4i", 0.39, 0, 0.8911], ["Au", "4i", 0.1748, 0, 0.9536], ["Au", "4i", 0.2891, 0, 0.2344], ["Au", "4i", 0.4593, 0, 0.5664], ["Ga", "4i", 0.3282, 0, 0.0981]]}}, "notes_on_the_results": {"notes": ["The crystal's relaxation moved far from the starting structure.", "The CsAu in the mixture lies 6 meV per atom below a measured form, which is in space group Pm-3m (COD 1517937).", "Another structure of this formula, one from Alexandria in space group C2/m too but with its atoms arranged differently, lies 6 meV per atom above the crystal.", "No lower state came from starting with parallel spins."]}, "run_times": {"relaxation_and_ground_state": ["The learned potential PET-MAD, first guess at the structure, which DFT may not use (14 atoms): 8 s on 4 vCPUs (AMD EPYC).", "Our DFT code, r²SCAN single point (14 atoms, 25 k-points, spin-polarised): 50 s on 4 vCPUs (Intel Xeon).", "Our DFT code, r²SCAN single point, 3 runs (14 atoms, 80 k-points, light settings): from 8 s to 28 s (spin-polarised) on 16 vCPUs, summing to 60 s.", "Our DFT code, r²SCAN relaxation, 4 runs (14 atoms): from 27 s (200 k-points, 3 steps) to 3.0 min (108 k-points, spin-polarised, 11 steps) on 16 vCPUs, summing to 4.8 min.", "Our DFT code, r²SCAN single point with band energies (14 atoms, 108 k-points, bands at 144 k-points): 37 s on 16 vCPUs (Intel Xeon).", "Our DFT code, r²SCAN single point with density of states (14 atoms, 54 k-points, 432-point k-mesh for the density of states): 13 s on 16 vCPUs (AMD EPYC).", "Our DFT code, r²SCAN+SOC single point with density of states (14 atoms, 54 k-points, 432-point k-mesh for the density of states): 75 s on 16 vCPUs (Intel Xeon).", "Together these used 2.2 vCPU-hours."]}}